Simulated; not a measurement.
{"material": "amorphous SiO₂/largely crystalline HfO₂ with an oxide layer of 75% Ho and 25% Ti", "family": "dipole layers between amorphous silica and largely crystalline hafnia", "design": {"dopant": "Ti", "codopant": "Ho", "share": 75}, "added_cations_1e14_per_cm2": {"Ho": 5.44, "Ti": 1.81}, "method": "Learned potentials made this structure. NEP89 quenched the two films, and PET-MAD relaxed them, and then, with every mass set to 25 u, melted the middle of the stack at 5000 K, held it at 3200 K for 4.5 ps, cooled it to 1400 K in 9 ps and then to 100 K, and relaxed it. r²SCAN in our DFT code at 500 eV (PAW, Γ point, dipole correction) then relaxed it for up to 12 steps, towards 0.12 eV/Å. Atoms tagged 0 stayed where the potentials put them, and those tagged 2 moved as one body. The undoped stacks' and crystalline oxides' values were calculated beforehand in our DFT code, with the same PAW files. A threshold shift is the vacuum step of a blank, which is the same stack with a layer of HfO₂, less this stack's. The learned potential is poor for open 4f shells, so it melted Y in place of Ho, and only the DFT relaxation tells the two apart. There Ho is trivalent, with its 4f electrons held in the core, so their levels are left out of the gap.", "check_against_measurements": "This method missed its check: for six elements, differences between mean shifts were 0.32 V off, where 0.25 was allowed and predicting no change gives 0.44. That supports a large change's direction, and not its size. The other quantities are unchecked. No measured shift was compared for Ho. Measured with Ti alone, in other stacks: about +0.25 V for 1 nm of its oxide (Maeng et al., Applied Physics Letters 96, 082905, 2010).", "limits": "There is no silicon channel, gate metal or fixed charge, and the layer was put at the interface by hand. The potentials have no explicit long-range electrostatics. PET-MAD's energies favour large dipoles more than r²SCAN's do, so it probably exaggerates differences between layers. The slab's free faces can set its gap. The melt's height is fixed by an assumed volume for each oxide, which the added thickness mostly repeats.", "note": "This is one small glass. Its step scatters from glass to glass by 0.6 to 1.2 V, depending on the layer, so only the mean of many is a prediction. A state's shares are as our DFT code divides it among the atoms, and another division would give other shares.", "caution": "Some of these results are doubtful; see the notes after them.", "zero_of_the_shifts": "The blank only adds HfO₂ to HfO₂, which should shift nothing, yet its vacuum step lies 0.26 ± 0.05 V from that of the stack with no layer, for an unknown cause. So the zero of these shifts is unsure by about that much, and those from the blank were mostly more negative than the measured ones. This layer's mean shift is negative from the blank and positive from the stack with no layer, so the calculation doesn't show which way it moves a threshold.", "threshold_shift_of_all_cells_V": {"mean": -0.199, "standard_error": 0.074, "cells": 127, "mean_from_the_stack_with_no_layer": 0.061}, "r2SCAN": {"vacuum_step_hafnia_less_silica_eV": -1.334, "slab_gap_eV": 3.312, "highest_filled_state_shares": {"O": 0.95, "Si": 0.0, "Hf": 0.05, "Ho": 0.0, "Ti": 0.0}, "lowest_empty_state_shares": {"O": 0.22, "Si": 0.01, "Hf": 0.01, "Ho": 0.03, "Ti": 0.73}, "threshold_shift_V": -0.593, "largest_force_left_eV_per_angstrom": 0.099, "dopants": {"Ho": {"effective_coordination_number": 5.05, "oxygen_bond_angstrom": 2.256, "share_of_its_oxygens_on_Si": 0.44, "share_of_its_oxygens_on_Hf": 0.44}, "Ti": {"effective_coordination_number": 3.93, "oxygen_bond_angstrom": 1.85, "share_of_its_oxygens_on_Si": 0.44, "share_of_its_oxygens_on_Hf": 0.11}}, "Si_O_Si_bridges": 42, "oxygens_on_one_Si": 12, "O_O_bonds": 0}, "structure_from_the_learned_potentials": {"cell_angstrom": [10.5, 10.5, 29.0], "elements": "O O O O Si O O Si Si Si O O Si O O O O Si Si O O O O O Si Si O Si O O O O O Si Si Si O Si Si Si Si O O O O O O Si O O O O O O O O O O Si Si Si O O Si O O Si O O O Si O O O O O Hf O O Hf O O O O Hf O O O O O O O Hf O Hf O Hf O O Hf O O Hf Hf Hf Hf O Hf Hf O O Hf O O Hf O O O O O O Hf Hf O Hf O O O O O Hf Hf Hf O O Hf O Hf O O Hf O O O O O O O O Ho O O O O Ho Ho Ti Ho O Ho O Ho O Ti O", "tags": "101101000001100010010001011001010111111110001101100101011110111010010001211112222122122111112211122211121112211212122121211121121212222212211222111111111111111111111", "positions_angstrom": [[4.777, 5.346, 9.944], [8.428, 9.501, 7.372], [1.225, 2.475, 9.555], [4.826, 0.953, 15.992], [6.46, 1.243, 5.896], [9.144, 8.676, 12.134], [7.334, 5.438, 5.613], [0.918, 10.482, 6.41], [5.293, 10.36, 8.141], [8.407, 6.592, 6.071], [3.147, 2.494, 5.979], [7.96, 6.484, 11.09], [7.955, 8.109, 11.215], [2.041, 4.934, 5.949], [6.105, 4.55, 7.863], [6.341, 0.931, 7.488], [5.237, 0.096, 9.776], [0.314, 2.493, 8.223], [7.405, 8.448, 8.068], [2.729, 9.486, 9.728], [0.814, 1.424, 7.132], [8.409, 8.034, 5.241], [5.873, 8.886, 7.679], [3.913, 4.999, 12.359], [0.693, 5.272, 6.817], [5.657, 1.498, 10.61], [5.033, 1.214, 12.098], [3.574, 0.929, 6.024], [9.287, 2.164, 8.616], [5.072, 2.756, 9.764], [3.861, 0.274, 7.5], [1.979, 9.674, 12.938], [2.281, 0.068, 5.512], [1.218, 9.346, 9.246], [3.833, 7.711, 15.152], [8.889, 5.181, 10.988], [0.353, 3.578, 14.55], [0.951, 6.383, 9.63], [8.562, 2.414, 10.078], [6.129, 7.817, 13.514], [1.751, 0.738, 13.346], [7.872, 6.982, 7.563], [10.147, 10.115, 5.462], [5.003, 0.852, 5.226], [6.78, 1.531, 14.368], [0.616, 7.948, 9.841], [0.218, 3.897, 7.482], [4.563, 5.2, 13.802], [1.67, 1.514, 11.92], [9.927, 5.966, 6.046], [1.153, 6.205, 8.044], [6.533, 8.405, 12.074], [7.592, 0.254, 5.236], [0.427, 0.788, 14.314], [3.555, 4.084, 7.99], [7.266, 1.532, 10.46], [7.187, 8.234, 14.667], [4.087, 7.435, 11.421], [0.636, 1.465, 10.696], [6.264, 4.364, 6.231], [3.735, 5.952, 11.02], [0.371, 0.029, 10.005], [2.228, 5.844, 10.454], [4.898, 4.13, 8.903], [8.121, 3.966, 10.23], [6.743, 2.852, 5.781], [3.355, 4.049, 6.364], [8.43, 4.751, 15.251], [0.94, 9.397, 7.614], [4.732, 4.597, 5.676], [8.635, 9.6, 5.763], [7.641, 8.618, 9.686], [4.561, 9.563, 21.959], [9.27, 9.665, 18.641], [4.949, 7.788, 16.341], [5.892, 4.419, 19.994], [7.085, 6.06, 19.649], [7.33, 0.817, 23.718], [2.032, 9.561, 21.752], [0.79, 2.563, 23.341], [7.329, 7.819, 23.73], [2.996, 2.773, 17.776], [7.329, 4.312, 23.725], [4.886, 4.317, 23.767], [4.311, 0.863, 18.082], [4.886, 7.811, 23.77], [4.565, 2.565, 21.954], [8.551, 7.629, 20.025], [8.275, 2.728, 18.129], [3.237, 4.305, 20.094], [3.189, 5.994, 18.058], [2.458, 8.438, 15.5], [6.035, 2.564, 23.347], [9.808, 9.563, 21.962], [4.435, 7.674, 18.452], [0.138, 6.669, 14.075], [7.09, 2.712, 19.7], [4.888, 0.816, 23.77], [7.281, 6.072, 21.769], [6.033, 9.563, 23.35], [0.238, 1.694, 19.564], [3.298, 7.534, 20.083], [9.609, 1.067, 18.088], [0.784, 6.064, 23.343], [9.744, 4.296, 18.398], [9.553, 7.667, 18.003], [3.485, 9.443, 17.934], [3.447, 7.814, 22.238], [6.029, 6.064, 23.35], [8.455, 4.344, 20.105], [4.646, 8.474, 13.891], [8.694, 7.815, 22.252], [9.238, 4.666, 12.476], [7.279, 9.565, 21.765], [4.445, 4.303, 18.54], [4.564, 6.066, 21.95], [10.142, 4.317, 23.772], [1.079, 0.554, 17.181], [2.083, 7.817, 23.716], [6.054, 10.303, 18.307], [9.81, 6.067, 21.957], [1.776, 6.212, 19.495], [7.443, 9.422, 19.559], [8.026, 0.873, 20.028], [3.45, 4.315, 22.235], [7.6, 8.228, 17.365], [8.321, 5.829, 17.979], [2.036, 2.566, 21.752], [5.714, 5.857, 17.949], [2.083, 4.311, 23.71], [1.937, 2.564, 19.699], [3.452, 0.814, 22.236], [8.698, 4.316, 22.25], [10.143, 0.815, 23.77], [9.812, 2.567, 21.958], [0.788, 9.561, 23.342], [1.001, 8.1, 18.802], [8.7, 0.815, 22.247], [2.083, 0.812, 23.706], [6.001, 7.84, 19.696], [1.557, 9.155, 17.177], [2.034, 6.07, 21.757], [10.141, 7.812, 23.774], [7.285, 2.57, 21.764], [3.62, 6.117, 14.777], [0.777, 4.329, 19.707], [5.955, 6.165, 13.783], [2.971, 1.462, 14.171], [4.883, 3.726, 14.446], [7.026, 6.419, 16.166], [5.506, 2.507, 18.429], [10.209, 5.495, 10.127], [9.69, 2.023, 11.197], [10.331, 8.474, 16.308], [3.835, 9.484, 11.503], [6.789, 10.0, 16.118], [5.044, 1.846, 14.268], [8.88, 2.416, 15.079], [10.384, 2.901, 17.016], [0.018, 8.751, 13.85], [8.578, 0.679, 16.3], [1.663, 2.337, 15.877], [0.29, 5.964, 17.937], [9.902, 5.079, 14.114], [3.395, 1.106, 19.904]]}, "structure_after_r2SCAN": {"cell_angstrom": [10.5, 10.5, 29.0], "elements": "O O O O Si O O Si Si Si O O Si O O O O Si Si O O O O O Si Si O Si O O O O O Si Si Si O Si Si Si Si O O O O O O Si O O O O O O O O O O Si Si Si O O Si O O Si O O O Si O O O O O Hf O O Hf O O O O Hf O O O O O O O Hf O Hf O Hf O O Hf O O Hf Hf Hf Hf O Hf Hf O O Hf O O Hf O O O O O O Hf Hf O Hf O O O O O Hf Hf Hf O O Hf O Hf O O Hf O O O O O O O O Ho O O O O Ho Ho Ti Ho O Ho O Ho O Ti O", "tags": "101101000001100010010001011001010111111110001101100101011110111010010001211112222122122111112211122211121112211212122121211121121212222212211222111111111111111111111", "positions_angstrom": [[4.757, 5.365, 9.908], [8.428, 9.501, 7.372], [1.247, 2.518, 9.523], [5.118, 0.857, 15.632], [6.46, 1.243, 5.896], [9.143, 8.743, 12.071], [7.334, 5.438, 5.613], [0.918, 10.482, 6.41], [5.293, 10.36, 8.141], [8.407, 6.592, 6.071], [3.147, 2.494, 5.979], [7.981, 6.488, 11.126], [7.992, 8.122, 11.16], [2.041, 4.934, 5.949], [6.105, 4.55, 7.863], [6.341, 0.931, 7.488], [5.242, 0.099, 9.772], [0.314, 2.493, 8.223], [7.405, 8.448, 8.068], [2.782, 9.365, 9.668], [0.814, 1.424, 7.132], [8.409, 8.034, 5.241], [5.873, 8.886, 7.679], [3.874, 4.862, 12.26], [0.693, 5.272, 6.817], [5.704, 1.496, 10.575], [5.109, 1.234, 12.074], [3.574, 0.929, 6.024], [9.287, 2.164, 8.616], [5.106, 2.758, 9.756], [3.861, 0.274, 7.5], [2.055, 9.708, 12.752], [2.281, 0.068, 5.512], [1.25, 9.314, 9.23], [3.88, 7.747, 14.904], [8.869, 5.156, 10.972], [0.652, 3.679, 14.246], [0.914, 6.375, 9.62], [8.586, 2.4, 10.08], [6.132, 7.78, 13.296], [1.873, 0.768, 13.187], [7.872, 6.982, 7.563], [10.147, 10.115, 5.462], [5.003, 0.852, 5.226], [6.986, 1.89, 14.016], [0.595, 7.944, 9.837], [0.218, 3.897, 7.482], [4.55, 5.176, 13.673], [1.813, 1.585, 11.794], [9.927, 5.966, 6.046], [1.153, 6.205, 8.044], [6.506, 8.432, 11.879], [7.592, 0.254, 5.236], [0.491, 0.893, 14.061], [3.555, 4.084, 7.99], [7.309, 1.485, 10.44], [7.246, 8.168, 14.402], [4.042, 7.352, 11.457], [0.702, 1.489, 10.654], [6.264, 4.364, 6.231], [3.682, 5.891, 10.989], [0.469, 0.04, 9.991], [2.173, 5.805, 10.443], [4.898, 4.13, 8.903], [8.089, 3.938, 10.229], [6.743, 2.852, 5.781], [3.355, 4.049, 6.364], [8.735, 4.868, 15.115], [0.94, 9.397, 7.614], [4.732, 4.597, 5.676], [8.635, 9.6, 5.763], [7.703, 8.623, 9.646], [4.71, 9.539, 21.548], [9.42, 9.655, 18.24], [5.038, 7.798, 16.042], [6.03, 4.4, 19.602], [7.224, 6.043, 19.27], [7.479, 0.793, 23.307], [2.181, 9.537, 21.341], [0.939, 2.54, 22.93], [7.479, 7.795, 23.319], [3.152, 2.76, 17.406], [7.479, 4.288, 23.314], [5.036, 4.293, 23.356], [4.465, 0.829, 17.705], [5.036, 7.787, 23.358], [4.715, 2.542, 21.542], [8.707, 7.612, 19.636], [8.382, 2.722, 17.72], [3.369, 4.277, 19.69], [3.337, 5.978, 17.671], [2.519, 8.499, 15.224], [6.184, 2.54, 22.936], [9.958, 9.539, 21.55], [4.587, 7.67, 18.108], [0.369, 6.719, 13.672], [7.233, 2.7, 19.3], [5.037, 0.792, 23.358], [7.43, 6.048, 21.358], [6.183, 9.539, 22.939], [0.343, 1.703, 19.149], [3.417, 7.508, 19.694], [9.718, 1.067, 17.671], [0.934, 6.04, 22.932], [9.853, 4.289, 17.931], [9.691, 7.641, 17.627], [3.595, 9.434, 17.61], [3.596, 7.79, 21.827], [6.179, 6.041, 22.939], [8.607, 4.324, 19.69], [4.697, 8.52, 13.671], [8.843, 7.791, 21.841], [9.246, 4.577, 12.426], [7.429, 9.541, 21.354], [4.593, 4.281, 18.149], [4.713, 6.042, 21.539], [10.291, 4.294, 23.361], [1.235, 0.595, 16.837], [2.232, 7.793, 23.305], [6.174, 10.248, 17.948], [9.959, 6.043, 21.546], [1.912, 6.178, 19.08], [7.598, 9.395, 19.167], [8.156, 0.855, 19.607], [3.599, 4.291, 21.824], [7.712, 8.207, 17.038], [8.458, 5.842, 17.62], [2.186, 2.542, 21.341], [5.86, 5.848, 17.579], [2.232, 4.287, 23.298], [2.064, 2.536, 19.302], [3.601, 0.79, 21.825], [8.847, 4.292, 21.839], [10.292, 0.791, 23.359], [9.962, 2.544, 21.547], [0.938, 9.537, 22.931], [1.109, 8.063, 18.464], [8.849, 0.791, 21.836], [2.232, 0.788, 23.295], [6.149, 7.819, 19.349], [1.67, 9.202, 16.905], [2.183, 6.046, 21.346], [10.29, 7.788, 23.363], [7.434, 2.546, 21.352], [3.603, 6.171, 14.549], [0.916, 4.295, 19.221], [5.948, 6.134, 13.578], [3.077, 1.422, 14.052], [4.871, 3.765, 14.418], [7.165, 6.378, 15.842], [5.644, 2.472, 18.057], [10.16, 5.488, 10.082], [9.742, 2.01, 11.183], [10.447, 8.508, 15.957], [3.893, 9.407, 11.426], [6.957, 9.932, 15.811], [5.244, 1.897, 14.029], [9.154, 2.374, 14.618], [10.457, 2.856, 16.573], [0.149, 8.772, 13.655], [8.702, 0.664, 15.869], [1.842, 2.43, 15.595], [0.434, 5.952, 17.491], [10.141, 5.139, 13.922], [3.538, 1.078, 19.513]]}, "notes_on_the_results": {"known_limit": "Where our DFT code holds a lanthanide's 4f shell in the core, it uses pslibrary's PAW files with an added f projector. That projector was set by agreement with VASP, so a repeat in VASP isn't wholly independent. "}, "run_times": ["melt and quench of 2 cells with the learned potential PET-MAD, 64 runs (165 atoms): 2,099 to 6,058 s each on 4 vCPUs (AMD EPYC, Intel Xeon).", "r²SCAN relaxation in our DFT code, 128 runs (165 atoms): 140 to 911 s each on 16 vCPUs (AMD EPYC, Intel Xeon).", "HSE06 single point in our DFT code, 4 runs (165 atoms): 481 to 736 s each on 16 vCPUs (AMD EPYC)."]}